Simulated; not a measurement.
{"step": "SiClOC(CH3)(CHC(CH3)(O))* → acac* + SiCl*", "abbreviations": {"acac": "acetylacetonate, C5H7O2"}, "face": "NiSi(111)", "about": "Part of a network of reactions for the thermal atomic layer deposition of NiSi on itself. The slab was cut from the crystal at rev-vdW-DF2's lattice (a = 5.156, b = 3.364, c = 5.600 Å), and is 8.2 Å thick, with its lowest 57% of atoms held and Ni and Si outermost. In rev-vdW-DF2 it had the lowest surface energy, by only 1 to 3%, of 39 endings of 9 low-index faces that aren't polar, each in its smallest cell, at chemical potentials midway between those of the film's equilibria with its two neighbouring solids. In rev-vdW-DF2's tests of this slab with Cl, CO and an adatom, a finer k-mesh than the energies' moved an energy of adsorption by up to 0.01 eV (0.8%), a wider cell (where the site was the same) by 0.009 eV (0.7%), and more held layers by 0.03 eV (2.3%), where the percentages are of those energies' mean size.", "method": "Plane-wave PAW DFT in our DFT code. rev-vdW-DF2 made the structures and vibrations, from starts that learned potentials proposed, and r²SCAN+rVV10, optB88-vdW and RPBE are single points on those structures. optB88-vdW is close kin to rev-vdW-DF2, so their agreement shows little, and RPBE has no dispersion, so it binds large fragments too weakly. A star marks what is adsorbed. Each fragment is alone in its cell on a clean face, where a film that grows is crowded and rough. Energies are electronic, with no zero-point energy unless they say so. The slab is Ni42Si48, with its lowest 51 atoms held, in a cell of 1.16 nm² by 25 Å, with a dipole correction. Its k-mesh is 2×2 shifted for structures and 3×3 shifted for energies, which are extrapolated from a Gaussian smearing of 0.2 eV. Each energy had a search for lower electronic states. rev-vdW-DF2's also tested for a magnet, and the other methods have spin only where it found one. Wavenumbers are with the slab held still, so by the reduced mass the stretch of a bond to one of its atoms is too low, by up to about half where that atom is much the lighter. Reactants and products are each at their lowest found, and apart, from runs that aren't among those timed here. Atoms count as bonded within 1.22 times the sum of their covalent radii plus 0.1 Å, and hollows of different stacking aren't told apart.", "search": "The learned potential PET-MAD began 18 scans and 40 guesses with the bonds half made, and refined the lowest, which it also tried at 24 other places. Another learned potential climbed from 32 copies of the lowest tops. DFT tried 2 of the lowest paths, and a lower one may exist. Moves between sites and conformers are taken to be faster than the step. One calculator jumped between all these structures, which is the likely cause of any warning on its trajectory's energy.", "known_errors": ["Against 15 barriers of small molecules on Ru, Rh, Ir and NiAl, derived from measurements (three are those of functionals that match molecular beams, one of them RPBE), the mean absolute error was 0.41 eV (46% of the mean size) in rev-vdW-DF2, 0.50 (55%) in r²SCAN+rVV10, 0.35 (39%) in optB88-vdW and 0.16 (18%) in RPBE. On average rev-vdW-DF2 put the 7 from the gas 0.56 eV (77%) too low, the 5 splittings on the surface 0.29 eV (31%) too low and the 3 recombinations 0.28 eV (22%) too high. In rev-vdW-DF2, 29 differences between them of over 0.2 eV (0.87 on average) were 58% off, and 86% had the right sign. So rev-vdW-DF2 missed our pass mark (0.2 eV and 25%, with differences under 50% off and 85% right in sign). RPBE met it. Trends between faces are barely tested. No measured case had a halogen, a precursor or a large ligand, or was on Mo or a silicide.", "A random 162 steps were searched again on PET-MAD alone, about three times as hard and from another seed. In rev-vdW-DF2 its top was over 0.1 eV lower (about 14% of a typical barrier) in 24, and that much higher in 11. Only 10 of the lower ones were converged saddles that lead to the products, and those were at most 0.5 eV lower.", "As a test of the program alone, VASP made r²SCAN+rVV10 single points on the same structures for 1099 steps of smaller fragments without spin. Its barriers differed from our DFT code's by a mean 0.004 eV (0.6% of their mean size), and by at most 0.03."], "outcome": "The top is a saddle that was converged on DFT's forces, with a negative curvature along its mode. DFT relaxations from its two sides gave the structures before and after it. Those could stop at 0.05 eV/Å, so either may be a shelf and no true minimum.", "top_above_the_reactants_eV": {"rev-vdW-DF2": 0.59, "r²SCAN+rVV10": 0.69, "optB88-vdW": 0.62, "RPBE": 0.4, "range": "0.29 eV, 50% of their mean size (0.10 eV without RPBE)"}, "reaction_energy_eV": {"rev-vdW-DF2": -0.52, "r²SCAN+rVV10": -0.63, "optB88-vdW": -0.43, "RPBE": -0.69, "range": "0.26 eV, 46% of their mean size (0.20 eV without RPBE)", "signs": "agree"}, "rates": {"about": "By transition-state theory, at kT/h over the highest in free energy of the top and the two sides, with no tunnelling, diffusion or count of equivalent paths. Where two fragments meet, a constant is per site, and is to be multiplied by both coverages. The adsorbate's atoms vibrate harmonically on a rigid slab, with imaginary modes and those under 50 cm⁻¹ raised to that, which understates the entropy of what is loosely bound.", "°C": [200, 300, 400], "forward": {"rev-vdW-DF2_zero_point_change_to_the_top_eV": -0.02, "rev-vdW-DF2_prefactor_over_the_top_at_300_°C_per_s": "6.5e+13", "log10_rate_constant_per_s": {"rev-vdW-DF2": [7.7, 8.8, 9.6], "r²SCAN+rVV10": [6.6, 7.9, 8.9], "optB88-vdW": [7.3, 8.5, 9.4], "RPBE": [9.6, 10.4, 11.0], "range": [3.0, 2.5, 2.1], "range_without_RPBE": [1.1, 0.9, 0.7]}}, "backward": {"rev-vdW-DF2_zero_point_change_to_the_top_eV": -0.02, "rev-vdW-DF2_prefactor_over_the_top_at_300_°C_per_s": "7.3e+12", "log10_rate_constant_per_s": {"rev-vdW-DF2": [1.3, 3.3, 4.8], "r²SCAN+rVV10": [-1.0, 1.4, 3.2], "optB88-vdW": [1.9, 3.9, 5.2], "RPBE": [1.5, 3.5, 4.9], "range": [2.9, 2.5, 2.0], "range_without_RPBE": [2.9, 2.5, 2.0]}}}, "in_rev-vdW-DF2": {"apart": {"SiClOC(CH3)(CHC(CH3)(O))*": "C to 1 Si (×3); O to 1 Si; Si to 2 Si", "acac*": "O to 1 Si (×2); C to 1 Si", "SiCl*": "Si to 2 Ni and 3 Si"}, "along_the_path": {"before": {"eV_against_the_top_on_the_structures_mesh": -0.17, "parting_O14–Si15_Å": 1.85, "bonded": "C to 1 Si (×2); O to 1 Si; Si to 1 Ni and 3 Si"}, "top": {"eV_against_the_top_on_the_structures_mesh": 0.0, "parting_O14–Si15_Å": 2.52, "bonded": "C to 1 Si (×2); O to 1 Si; Si to 1 Ni and 3 Si"}, "after": {"eV_against_the_top_on_the_structures_mesh": -0.03, "parting_O14–Si15_Å": 3.13, "bonded": "C to 1 Si (×2); O to 1 Si; Si to 1 Ni and 3 Si"}}, "at_the_top": {"bonds_to_the_slab_Å": {"C5–Si(s)": [2.01], "O6–Si(s)": [1.68], "C7–Si(s)": [2.0], "Si15–Si(s)": [2.37, 2.46, 2.55], "Si15–Ni(s)": [2.49]}, "own_bonds_Å": {"C1–C5": 1.52, "C5–O6": 1.45, "C5–C7": 1.56, "C7–C9": 1.47, "C9–C10": 1.5, "C9–O14": 1.25, "Si15–Cl16": 2.12}, "bader_charge_e": -1.93, "bader_charges_e": {"C1": 0.03, "C5": -0.05, "O6": -1.3, "C7": -0.55, "C9": 0.88, "C10": -0.02, "O14": -1.15, "Si15": 0.75, "Cl16": -0.72}, "work_function_eV": {"clean": 4.92, "with_it": 4.65}, "d_band_centre_of_the_bonded_atoms_when_clean_eV": -2.02, "largest_move_of_a_slab_atom_Å": 0.36, "wavenumbers_cm-1": "40i 61 67 101 121 134 139 159 181 208 242 243 254 272 286 362 413 454 482 501 595 615 661 811 848 909 967 985 1012 1053 1072 1105 1180 1296 1332 1348 1403 1417 1424 1429 1560 2926 2929 2930 2980 3000 3026 3063", "structure_Å": "C1 0.00 0.00 2.71; H2 0.59 -0.15 3.62; H3 -0.95 -0.54 2.80; H4 -0.22 1.07 2.60; C5 0.78 -0.49 1.50; O6 2.01 0.26 1.44; C7 1.20 -1.98 1.59; H8 2.22 -1.99 2.01; C9 0.38 -2.96 2.33; C10 1.10 -3.81 3.35; H11 2.03 -4.21 2.92; H12 1.40 -3.16 4.19; H13 0.46 -4.62 3.71; O14 -0.83 -3.12 2.09; Si15 -1.21 -5.38 1.04; Cl16 -1.85 -5.90 2.99; Si(s) -0.26 -0.22 -0.21; Si(s) 2.82 0.30 -0.03; Si(s) 1.48 -2.64 -0.28; Si(s) -1.54 -3.37 -0.51; Si(s) -2.00 -7.17 -0.30; Ni(s) -3.35 -5.08 -0.19; Si(s) 1.00 -5.95 0.10"}}, "run_times": ["a search for a fragment's poses with the learned potential PET-MAD (106 atoms): 1,034 s on 16 vCPUs (AMD EPYC).", "a search for a step's saddles with the learned potential PET-MAD (106 atoms): 1,355 s on 16 vCPUs (AMD EPYC).", "rev-vdW-DF2 search for a saddle and its ends in our DFT code, with the learned potential PET-MAD choosing the steps (106 atoms): 520 s on 16 vCPUs (AMD EPYC).", "rev-vdW-DF2 relaxation of a slab in our DFT code (90 atoms): 40 s on 16 vCPUs (AMD EPYC).", "rev-vdW-DF2 single point on a slab in our DFT code, with a search for lower electronic states, 3 runs (90 to 106 atoms): 27 to 305 s each on 16 vCPUs (AMD EPYC).", "r²SCAN+rVV10 single point on a slab in our DFT code, with a search for lower electronic states, 2 runs (90 to 106 atoms): 126 to 147 s each on 16 vCPUs (AMD EPYC).", "optB88-vdW single point on a slab in our DFT code, with a search for lower electronic states, 2 runs (90 to 106 atoms): 44 to 57 s each on 16 vCPUs (AMD EPYC).", "RPBE single point on a slab in our DFT code, with a search for lower electronic states, 2 runs (90 to 106 atoms): 29 to 52 s each on 16 vCPUs (AMD EPYC).", "searches for saddles and their ends with a learned potential, and not DFT (106 atoms): 24 s on one shared H100.", "rev-vdW-DF2 force constants of an adsorbate by finite differences in our DFT code, 3 runs (106 atoms): 488 to 581 s each on 16 vCPUs (AMD EPYC)."]}